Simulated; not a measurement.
{"formula": "SrPdInGa", "space_group": "R3m", "property": "orbital make-up of the electronic states", "method": {"name": "r²SCAN, with Löwdin's projections of the states", "program": "our DFT code", "known_error": "In our tests on 61 crystals, our DFT code and VASP agreed within 0.05 eV on a centre and 1 point on a share nine times in ten, but another choice of orbitals often changes a share by 10 to 60% of itself, and typically moves a centre by 0.1 eV, or by 0.3 for an early metal's d and 0.7 for a metal's p."}, "notes": ["Our DFT code projects the states on free atoms' orbitals, made orthogonal by Löwdin's method, and our own script averages over energy, so counts and shares are approximate.", "A shell's centre is the mean energy of the middle 80% of its filled states, over all its element's atoms, and its marks are the means around their 10% and 90% points. Its count includes its share of the bonds, so a formally empty shell has one too.", "Energies are from the Fermi level, and states are counted down to −12 eV, or −17 for In 5s, In 5p, Ga 4s and Ga 4p. A shell may have gaps between its marks, so its centre is a mean and needn't be a level. Weight in a distant band can pull a mark far out, and the centre too.", "Densities of states are of both spins, and are converged to about 5%, except beside narrow peaks and in dips. Those at the Fermi level are averaged over about 0.1 eV, so beside a steep edge they take in its tail.", "The rest of the states lies in shells that aren't named, such as most elements' outer s, or in no orbital, as between the atoms. Most metals' empty p shells aren't projected on, so their neighbours' counts and shares take in part of that weight.", "The empty d shell of Sr is projected on for the shares, and not for the counts.", "The d shell of Sr is wide enough to take in part of the neighbours' states, so its weight at the Fermi level can be too high.", "These states are calculated without spin–orbit coupling, which would split In 5p."], "structure": {"cell": {"a": 4.469, "c": 17.251}, "sites": [["Sr", "3a", 0, 0, 0], ["Pd", "3a", 0, 0, 0.1959], ["In", "3a", 0, 0, 0.799], ["Ga", "3a", 0, 0, 0.5451]], "relaxed_in": "r²SCAN", "starting_structure": "a calculated one from the Alexandria database"}, "values": {"filled_shells": {"Pd 4d": {"electrons_per_atom": 9.4, "centre_eV": -3.18, "lower_mark_eV": -4.4, "upper_mark_eV": -2.1}, "In 5s": {"electrons_per_atom": 1.3, "centre_eV": -5.3, "lower_mark_eV": -8.2, "upper_mark_eV": -1.5}, "In 5p": {"electrons_per_atom": 2.3, "centre_eV": -2.32, "lower_mark_eV": -6.6, "upper_mark_eV": -0.4}, "Ga 4s": {"electrons_per_atom": 1.3, "centre_eV": -6.33, "lower_mark_eV": -8.5, "upper_mark_eV": -1.8}, "Ga 4p": {"electrons_per_atom": 2.4, "centre_eV": -2.55, "lower_mark_eV": -6.1, "upper_mark_eV": -0.3}}, "states_at_the_fermi_level_per_eV_per_atom": 0.54, "mean_states_per_eV_per_atom_in_ranges_from_the_fermi_level": {"−1.5 to 0 eV": 0.49, "−0.3 to 0 eV": 0.57, "0 to 0.3 eV": 0.52, "0 to 1.5 eV": 0.42}, "shares_at_the_fermi_level_percent": {"Ga 4p": 27, "Sr 4d": 25, "In 5p": 24, "Pd 4d": 13, "Ga 4s": 4, "In 5s": 2, "the rest": 6}, "states_at_the_fermi_level_per_eV_per_atom_of_its_element": {"Sr 4d": 0.54, "Pd 4d": 0.28, "In 5s": 0.049, "In 5p": 0.52, "Ga 4s": 0.079, "Ga 4p": 0.58}}, "ground_state": {"method": "r²SCAN", "program": "our DFT code", "energy_above_hull_meV_per_atom": 92, "magnetic_order": "none"}, "notes_on_the_results": {"notes": ["Within 1.5 eV of the Fermi level the density of states, per eV and atom and averaged over about 0.1 eV, is highest (0.69) at −0.75 eV. It stays above half of that from −1.23 to +0.53 eV. Within 1.5 eV of the Fermi level it is lowest (0.25) at +0.80 eV."]}, "run_times": {"this_property": ["Our DFT code, r²SCAN single point with density of states, 2 runs (4 atoms, 10×10×10 k-mesh, 17×17×17 k-mesh for the density of states): 19 to 23 s each on 16 vCPUs (AMD EPYC).", "Of these, the runs added for the analysis of the shells (methods run: r²SCAN) used 6.1 vCPU-minutes.", "Of these, the runs added for the analysis of the Fermi level (methods run: r²SCAN) used 5.1 vCPU-minutes.", "A calculation may also rest on runs that weren't added for it."]}}